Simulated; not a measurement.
{"material": "HfO2 with Sc on 6.25% of the cation sites and Mo on 3.12% of the cation sites, stress-free", "series": ["Fluorite oxides with 2 Sc on cation sites and 1 Mo on cation sites, in a cell of 32 formula units, stress-free: the host changes", "HfO2 with 2 X on cation sites and 1 Mo on cation sites, in a cell of 32 formula units, stress-free: the element X changes", "HfO2 with 2n Sc on cation sites and n Mo on cation sites, in a cell of 32 formula units, stress-free: the number n changes"], "method": "Plane-wave PAW DFT in our DFT code, with static nuclei, in a neutral periodic cell of 32 formula units, Hf29Sc2MoO64. Structures were searched with the learned potential PET-MAD, which also proposed the steps, and relaxed on r²SCAN+rVV10's forces at the k-point (¼, ¼, ¼). Values in r²SCAN, PBEsol and LDA are each relaxed again in that functional, on its own lattice, and HSE06's are single points on the r²SCAN+rVV10 structures. Energies, gaps and charges are taken on four k-points that include Γ, after a search for lower electronic states, which also tries spin in the main method, and in the others if the gap is narrow. A gap is between the last filled and the first empty level there, a defect's included. The smooth cutoff is centred at 570 eV, or 510 eV in HSE06. The cell's edges are free and its angles held, but for the monoclinic phase's own. The polar phase's long axis is a, its polar and spacer layers alternate along b, and its polar axis is c. Space groups are those of the pure oxides. Each phase was tested for a plateau by relaxing its atoms further, towards 0.001 eV/Å, and then its cell if they moved, and any fall of over 0.5 meV per formula unit was kept. The cations are in one fixed quasi-random arrangement. Coordinations are Hoppe's effective ones, with their weighted bond lengths. The search for the tetragonal phase leans against forms in which Hf and Zr lose their eighth bond, and of two searches for a sevenfold phase, one that keeps it whole is preferred to one that half collapses. Two cells' levels are lined up by the mean electrostatic potential at their O atoms. There is no vibrational, surface or interface energy.", "known_errors": ["The checks against measurements give mean differences, for r²SCAN+rVV10 unless another method is named. Our marks were set beforehand. A value's is in brackets, and changes between compositions or stresses have to be within 50% of their size, with 80% going the right way.", "The polar phase's lattice constants, against measured ones of HfO2 with Ce, Y or Zr and of ZrO2: 0.6% off on 16 values (mark 1%). This met our marks.", "The HSE06 gap, against a film of Hf0.5Zr0.5O2: 6% too high on 1 value (mark 10%). This met our marks.", "The tetragonal phase's energy over the monoclinic's at 0 K, against the heats of that change in hot HfO2 and ZrO2: 28% too high on 2 values (mark 30%); the change is 98% off. This missed our marks.", "Whether the dopants with which one lab found a high remanent polarisation (Y, La, Sr, Ba, Nd, Sm and Er) favour polar over monoclinic HfO2, at 6.25%, more than those with a low one (Al, Ga, In, Mg, Co and Ni): 42 of 42 pairs go the right way. This met our marks. The order within either group wasn't tested.", "Which way HfO2's phases move with more Y, Sr, Ba, Mg or Ce, against experiment: 5 of 6 go the right way. This met our marks. The wrong one is Mg's.", "Other dopants weren't checked, nor the effects of vacancies or strain.", "VASP's r²SCAN+rVV10 differs by 6% on 23 energies (of 36 meV per formula unit on average).", "In undoped crystals, on 33 energies (of 47 meV per formula unit on average), the differences from the RPA are 6% for r²SCAN+rVV10, 33% for r²SCAN, 13% for PBEsol, 35% for LDA and 50% for HSE06.", "A doped cell's stress-free phases are searched twice, the second time harder. So a lower form may remain.", "Another quasi-random arrangement of the dopants changed 84 energies between phases by 24% on average, and 28 meV per formula unit at most."], "energy_over_the_polar_phase_meV_per_formula_unit": {"monoclinic (P2₁/c)": {"r²SCAN+rVV10": -43.0, "r²SCAN": -59.7, "PBEsol": -59.5, "LDA": -48.8, "HSE06": -66.8, "methods_agree_on_the_sign": "yes"}, "antipolar orthorhombic (Pbca)": {"r²SCAN+rVV10": -16.7, "r²SCAN": -12.2, "PBEsol": -13.7, "LDA": -16.4, "HSE06": -8.7, "methods_agree_on_the_sign": "yes"}, "tetragonal (P4₂/nmc)": {"r²SCAN+rVV10": 59.8, "r²SCAN": 59.0, "PBEsol": 56.4, "LDA": 52.6, "HSE06": 51.9, "methods_agree_on_the_sign": "yes"}, "non-polar orthorhombic (Pbcn)": {"r²SCAN+rVV10": 55.3, "r²SCAN": 11.0, "PBEsol": 51.6, "LDA": 111.6, "HSE06": -15.3, "methods_agree_on_the_sign": "no"}}, "lowest_of_these": {"r²SCAN+rVV10": "monoclinic", "r²SCAN": "monoclinic", "PBEsol": "monoclinic", "LDA": "monoclinic", "HSE06": "monoclinic"}, "r²SCAN+rVV10_over_the_polar_phase_in_two_other_quasi_random_arrangements_searched_once_meV_per_formula_unit": [{"monoclinic": -44.6, "antipolar": -19.0, "tetragonal": 51.4, "Pbcn": 46.2}, {"monoclinic": -43.4, "antipolar": -16.3, "tetragonal": 56.4, "Pbcn": 48.2}], "changes": {"from": "HfO2, stress-free", "the monoclinic (P2₁/c) phase's energy over the polar phase's, in meV per formula unit": {"r²SCAN+rVV10": 1.2, "r²SCAN": 2.0, "PBEsol": 1.3, "LDA": 0.8, "HSE06": 2.5, "methods_agree_on_the_sign": "too close to tell"}, "the antipolar orthorhombic (Pbca) phase's energy over the polar phase's, in meV per formula unit": {"r²SCAN+rVV10": 3.1, "r²SCAN": 3.8, "PBEsol": 3.0, "LDA": 2.2, "HSE06": 4.7, "methods_agree_on_the_sign": "yes"}, "the tetragonal (P4₂/nmc) phase's energy over the polar phase's, in meV per formula unit": {"r²SCAN+rVV10": -21.5, "r²SCAN": -23.7, "PBEsol": -18.9, "LDA": -15.7, "HSE06": -25.3, "methods_agree_on_the_sign": "yes"}, "the non-polar orthorhombic (Pbcn) phase's energy over the polar phase's, in meV per formula unit": {"r²SCAN+rVV10": -10.6, "r²SCAN": -9.4, "PBEsol": -11.0, "LDA": -11.4, "HSE06": -11.2, "methods_agree_on_the_sign": "yes"}, "the polar phase's gap, in eV": {"r²SCAN+rVV10": -2.85, "r²SCAN": -2.82, "PBEsol": -2.51, "LDA": -2.53, "HSE06": -3.01, "methods_agree_on_the_sign": "yes"}, "the polar phase's last filled and first empty levels, in eV": {"HSE06": [0.09, -2.93]}}, "phases": {"polar orthorhombic (Pca2₁)": {"search": "PET-MAD relaxed 51 starts, of which 51 kept this phase, and r²SCAN+rVV10 refined 2.", "r²SCAN+rVV10": {"a_b_c_A": [5.229, 5.008, 5.039], "volume_per_cation_site_A3": 33.0, "by_element": {"Sc": {"coordination": 6.5, "bond_A": 2.147, "bader_charge_e": 2.13}, "Hf": {"coordination": 6.7, "bond_A": 2.129, "bader_charge_e": 2.73}, "Mo": {"coordination": 6.0, "bond_A": 1.957, "bader_charge_e": 2.86}, "O": {"coordination": 3.4, "bond_A": 2.119, "bader_charge_e": -1.35}}, "mean_anion_shifts_from_fluorite_A": {"tetragonal_along_a": 0.355, "polar_along_c": 0.283, "antipolar_along_c": 0.285}, "rms_shift_from_the_pure_phase_A": 0.06}, "r²SCAN": {"a_b_c_A": [5.247, 5.021, 5.055]}, "PBEsol": {"a_b_c_A": [5.226, 5.008, 5.037]}, "LDA": {"a_b_c_A": [5.177, 4.967, 4.992]}, "gap_eV": {"r²SCAN+rVV10": 2.13, "r²SCAN": 2.16, "PBEsol": 1.87, "LDA": 1.84, "HSE06": 3.13}}, "monoclinic (P2₁/c)": {"search": "PET-MAD relaxed 51 starts, of which 51 kept this phase, and r²SCAN+rVV10 refined 2.", "r²SCAN+rVV10": {"a_b_c_A": [5.254, 5.081, 5.176], "angles_deg": [90.0, 90.0, 99.3], "volume_per_cation_site_A3": 34.1, "by_element": {"Sc": {"coordination": 6.4, "bond_A": 2.141, "bader_charge_e": 2.12}, "Hf": {"coordination": 6.7, "bond_A": 2.124, "bader_charge_e": 2.72}, "Mo": {"coordination": 6.0, "bond_A": 1.955, "bader_charge_e": 2.85}, "O": {"coordination": 3.4, "bond_A": 2.118, "bader_charge_e": -1.34}}}, "r²SCAN": {"a_b_c_A": [5.292, 5.106, 5.173], "angles_deg": [90.0, 90.0, 99.5]}, "PBEsol": {"a_b_c_A": [5.265, 5.088, 5.169], "angles_deg": [90.0, 90.0, 99.6]}, "LDA": {"a_b_c_A": [5.207, 5.04, 5.133], "angles_deg": [90.0, 90.0, 99.6]}, "gap_eV": {"r²SCAN+rVV10": 2.02, "r²SCAN": 2.01, "PBEsol": 1.74, "LDA": 1.74, "HSE06": 2.99}, "last_filled_and_first_empty_levels'_shifts_from_the_polar_phase_eV": {"HSE06": [0.04, -0.1]}}, "antipolar orthorhombic (Pbca)": {"search": "PET-MAD relaxed 51 starts, of which 51 kept this phase, and r²SCAN+rVV10 refined 2.", "r²SCAN+rVV10": {"a_b_c_A": [5.212, 4.982, 5.042], "volume_per_cation_site_A3": 32.73, "by_element": {"Sc": {"coordination": 6.8, "bond_A": 2.163, "bader_charge_e": 2.14}, "Hf": {"coordination": 6.8, "bond_A": 2.131, "bader_charge_e": 2.73}, "Mo": {"coordination": 6.5, "bond_A": 1.979, "bader_charge_e": 2.86}, "O": {"coordination": 3.4, "bond_A": 2.122, "bader_charge_e": -1.35}}}, "r²SCAN": {"a_b_c_A": [5.221, 4.997, 5.058]}, "PBEsol": {"a_b_c_A": [5.209, 4.981, 5.04]}, "LDA": {"a_b_c_A": [5.168, 4.939, 4.995]}, "gap_eV": {"r²SCAN+rVV10": 2.18, "r²SCAN": 2.16, "PBEsol": 1.89, "LDA": 1.91, "HSE06": 3.17}, "last_filled_and_first_empty_levels'_shifts_from_the_polar_phase_eV": {"HSE06": [-0.13, -0.08]}}, "tetragonal (P4₂/nmc)": {"search": "PET-MAD relaxed 51 starts, of which 51 kept this phase, and r²SCAN+rVV10 refined 4.", "r²SCAN+rVV10": {"a_b_c_A": [5.171, 5.05, 5.046], "volume_per_cation_site_A3": 32.94, "by_element": {"Sc": {"coordination": 6.4, "bond_A": 2.156, "bader_charge_e": 2.14}, "Hf": {"coordination": 6.6, "bond_A": 2.136, "bader_charge_e": 2.74}, "Mo": {"coordination": 4.0, "bond_A": 1.802, "bader_charge_e": 2.81}, "O": {"coordination": 3.2, "bond_A": 2.117, "bader_charge_e": -1.35}}, "rms_shift_from_the_pure_phase_A": 0.13, "share_of_Hf_and_Zr_with_eight_bonds_of_those_that_vacancies_allow": 1}, "r²SCAN": {"a_b_c_A": [5.2, 5.063, 5.065]}, "PBEsol": {"a_b_c_A": [5.162, 5.048, 5.044]}, "LDA": {"a_b_c_A": [5.094, 5.005, 5.002]}, "gap_eV": {"r²SCAN+rVV10": 2.6, "r²SCAN": 2.56, "PBEsol": 2.31, "LDA": 2.27, "HSE06": 3.6}, "last_filled_and_first_empty_levels'_shifts_from_the_polar_phase_eV": {"HSE06": [-0.14, 0.33]}}, "non-polar orthorhombic (Pbcn)": {"search": "PET-MAD relaxed 51 starts, of which 51 kept this phase, and r²SCAN+rVV10 refined 2.", "r²SCAN+rVV10": {"a_b_c_A": [5.71, 4.891, 5.196], "volume_per_cation_site_A3": 36.29, "by_element": {"Sc": {"coordination": 5.9, "bond_A": 2.104, "bader_charge_e": 2.15}, "Hf": {"coordination": 5.8, "bond_A": 2.078, "bader_charge_e": 2.74}, "Mo": {"coordination": 5.4, "bond_A": 1.901, "bader_charge_e": 2.9}, "O": {"coordination": 2.9, "bond_A": 2.069, "bader_charge_e": -1.35}}}, "r²SCAN": {"a_b_c_A": [5.739, 4.894, 5.215]}, "PBEsol": {"a_b_c_A": [5.714, 4.893, 5.193]}, "LDA": {"a_b_c_A": [5.644, 4.868, 5.142]}, "gap_eV": {"r²SCAN+rVV10": 2.64, "r²SCAN": 2.65, "PBEsol": 2.38, "LDA": 2.4, "HSE06": 3.63}, "last_filled_and_first_empty_levels'_shifts_from_the_polar_phase_eV": {"HSE06": [-0.36, 0.14]}}}, "r²SCAN+rVV10_structure_of_the_polar_phase": {"cell_A": [[10.459, 0.0, 0.0], [0.0, 10.017, 0.0], [0.0, 0.0, 10.078]], "fractional_positions": {"Sc": "0.0157 0.0081 0.0000; 0.5198 0.5030 0.5059", "Hf": "0.0170 0.0096 0.4990; 0.9829 0.2398 0.2490; 0.9849 0.2392 0.7494; 0.0154 0.5087 0.9997; 0.0131 0.5096 0.5002; 0.9808 0.7462 0.2529; 0.9822 0.7436 0.7523; 0.2322 0.0107 0.2474; 0.2323 0.0080 0.7494; 0.2622 0.2377 0.9921; 0.2688 0.2414 0.4995; 0.2345 0.5095 0.7492; 0.2697 0.7464 0.9968; 0.2634 0.7416 0.5019; 0.5156 0.0103 0.0017; 0.5160 0.0053 0.5009; 0.4893 0.2415 0.2571; 0.4844 0.2408 0.7499; 0.5179 0.5077 0.9977; 0.4848 0.7413 0.2496; 0.4845 0.7376 0.7459; 0.7350 0.0097 0.2491; 0.7344 0.0090 0.7516; 0.7682 0.2398 0.0002; 0.7671 0.2419 0.5014; 0.7309 0.5096 0.2517; 0.7337 0.5085 0.7501; 0.7680 0.7427 0.9989; 0.7622 0.7395 0.5006", "Mo": "0.2329 0.5117 0.2486", "O": "0.1340 0.1534 0.1266; 0.1186 0.1470 0.3746; 0.1328 0.1443 0.6231; 0.1210 0.1483 0.8721; 0.0699 0.4200 0.1912; 0.1885 0.4163 0.4182; 0.0691 0.4089 0.6763; 0.1839 0.4121 0.9324; 0.1454 0.6380 0.1324; 0.1138 0.6428 0.3733; 0.1313 0.6451 0.6257; 0.1171 0.6462 0.8791; 0.0685 0.9091 0.1825; 0.1839 0.9107 0.4291; 0.0663 0.9098 0.6781; 0.1849 0.9107 0.9280; 0.3821 0.1191 0.1261; 0.3671 0.1023 0.3748; 0.3825 0.1053 0.6239; 0.3680 0.1021 0.8746; 0.3081 0.3613 0.1896; 0.4335 0.3364 0.4319; 0.3155 0.3388 0.6817; 0.4312 0.3389 0.9331; 0.3802 0.6006 0.1266; 0.3494 0.6046 0.3633; 0.3804 0.6041 0.6204; 0.3687 0.6054 0.8737; 0.3193 0.8437 0.1762; 0.4336 0.8338 0.4318; 0.3164 0.8388 0.6806; 0.4366 0.8384 0.9309; 0.6342 0.1461 0.1265; 0.6176 0.1432 0.3759; 0.6333 0.1443 0.6254; 0.6158 0.1459 0.8766; 0.5633 0.4096 0.1795; 0.6854 0.4065 0.4270; 0.5681 0.4092 0.6875; 0.6851 0.4110 0.9334; 0.6315 0.6454 0.1241; 0.6136 0.6444 0.3745; 0.6334 0.6445 0.6264; 0.6186 0.6462 0.8746; 0.5640 0.9130 0.1836; 0.6841 0.9109 0.4317; 0.5653 0.9102 0.6813; 0.6832 0.9134 0.9343; 0.8820 0.1056 0.1257; 0.8683 0.1061 0.3743; 0.8837 0.1033 0.6244; 0.8654 0.1095 0.8723; 0.8204 0.3438 0.1797; 0.9375 0.3382 0.4321; 0.8183 0.3399 0.6803; 0.9371 0.3400 0.9322; 0.8872 0.6088 0.1255; 0.8640 0.6046 0.3760; 0.8828 0.6052 0.6254; 0.8683 0.6022 0.8759; 0.8135 0.8387 0.1828; 0.9328 0.8389 0.4319; 0.8145 0.8387 0.6822; 0.9317 0.8392 0.9294"}}, "notes_on_the_results": {"doubts": ["Of the Hf and Zr that could have eight bonds in the tetragonal cell, fewer keep them in r²SCAN (69%) than in r²SCAN+rVV10 (100%). So that cell has distorted there, and part of the difference between the functionals is one of structure."]}, "run_times": ["one phase's search with PET-MAD, and its r²SCAN+rVV10 relaxations in our DFT code, 20 runs (96 atoms): 155 to 551 s each on 8 vCPUs (AMD EPYC 9755, Intel Xeon).", "tighter r²SCAN+rVV10 relaxations of the phases in our DFT code, 15 runs (96 atoms): 65 to 282 s each on 8 vCPUs (AMD EPYC 9755).", "r²SCAN+rVV10 single points in our DFT code, with a search for lower electronic states and Bader charges (96 atoms): 2,604 s on 8 vCPUs (AMD EPYC 9755).", "the phases, bands and saddle relaxed again in r²SCAN, in our DFT code, with steps from PET-MAD (96 atoms): 3,069 s on 8 vCPUs (AMD EPYC 9755).", "tighter r²SCAN relaxations of the phases in our DFT code (96 atoms): 445 s on 8 vCPUs (AMD EPYC 9755).", "r²SCAN single points in our DFT code, with a search for lower electronic states (96 atoms): 1,066 s on 8 vCPUs (AMD EPYC 9755).", "the phases, bands and saddle relaxed again in PBEsol, in our DFT code, with steps from PET-MAD (96 atoms): 1,638 s on 8 vCPUs (AMD EPYC 9755).", "tighter PBEsol relaxations of the phases in our DFT code (96 atoms): 434 s on 8 vCPUs (AMD EPYC 9755).", "PBEsol single points in our DFT code, with a search for lower electronic states (96 atoms): 286 s on 8 vCPUs (AMD EPYC 9755).", "the phases, bands and saddle relaxed again in LDA, in our DFT code, with steps from PET-MAD (96 atoms): 1,863 s on 8 vCPUs (AMD EPYC 9755).", "tighter LDA relaxations of the phases in our DFT code (96 atoms): 206 s on 8 vCPUs (AMD EPYC 9755).", "LDA single points in our DFT code, with a search for lower electronic states (96 atoms): 224 s on 8 vCPUs (AMD EPYC 9755).", "HSE06 single points in our DFT code, with a search for lower electronic states, 2 runs (96 atoms): 82 to 87 s each on one H100.", "r²SCAN+rVV10 single points in our DFT code, with a search for lower electronic states, 3 runs (96 atoms): 259 to 411 s each on 8 vCPUs (AMD EPYC 9755)."]}